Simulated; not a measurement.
{"formula": "NaCuUS3", "space_group": "Cmcm", "property": "orbital make-up of the electronic states", "method": {"name": "r²SCAN, with Löwdin's projections of the states", "program": "our DFT code", "known_error": "In our tests on 61 crystals, our DFT code and VASP agreed within 0.05 eV on a centre and 1 point on a share nine times in ten, but another choice of orbitals often changes a share by 10 to 60% of itself, and typically moves a centre by 0.1 eV, or by 0.3 for an early metal's d and 0.7 for a metal's p."}, "notes": ["Our DFT code projects the states on free atoms' orbitals, made orthogonal by Löwdin's method, and our own script averages over energy, so counts and shares are approximate.", "A shell's centre is the mean energy of the middle 80% of its filled states, over all its element's atoms, and its marks are the means around their 10% and 90% points. Its count includes its share of the bonds, so a formally empty shell has one too.", "Energies are from the valence-band top, and states are counted down to −12 eV, or −17 for U 6d and S 3p. A shell may have gaps between its marks, so its centre is a mean and needn't be a level. Weight in a distant band can pull a mark far out, and the centre too.", "In reality the 5f states of U are much changed by spin–orbit coupling and by correlation, which are left out, so their figures are only a rough guide.", "The shares of the highest filled and the lowest empty state are means over any states that are degenerate with them. Those within 0.3 eV can differ, since a flatter band nearby can outweigh that state.", "The rest of the states lies in shells that aren't named, such as most elements' outer s, or in no orbital, as between the atoms. Most metals' empty p shells aren't projected on, so their neighbours' counts and shares take in part of that weight.", "The d shell of U is wide enough to take in part of the neighbours' states, so its weight in the filled states can be too high.", "The remaining notes are on the crystal's structure and ground state.", "A partly filled 5f shell has several states in r²SCAN, and a calculation can end in one that is up to 0.1 eV per atom above the lowest, with another gap and another ranking of the magnetic orders.", "The ground state's moments on uranium are the spins alone, without the orbital moments that spin–orbit coupling brings. The real moments on uranium, and their order, may be quite different, or they may vanish.", "r²SCAN puts the filled 5f levels of uranium too high and the empty ones too low, so the real gap may be much wider than r²SCAN's.", "With spin–orbit coupling a gap in r²SCAN is usually too narrow, so it needn't be nearer the real one than the gap without.", "r²SCAN can choose the wrong magnetic order, or give one to a crystal that really has none."], "caution": "The crystal's structure or ground state is in some doubt; see the notes after the results.", "values": {"filled_shells": {"Cu 3d": {"electrons_per_atom": 9.6, "centre_eV": -2.6, "lower_mark_eV": -4.2, "upper_mark_eV": -1.2}, "U 6d": {"electrons_per_atom": 2.4, "centre_eV": null, "lower_mark_eV": null, "upper_mark_eV": -1.8}, "U 5f": {"electrons_per_atom": 2.9, "centre_eV": -0.74, "lower_mark_eV": -2.9, "upper_mark_eV": -0.1}, "S 3p": {"electrons_per_atom": 4.7, "centre_eV": -3.32, "lower_mark_eV": -4.9, "upper_mark_eV": -1.4}}, "shares_within_0.3_eV_of_the_valence_band_top_percent": {"U 5f": 89, "S 3p": 7, "Cu 3d": 1, "U 6d": 1, "the rest": 1}, "shares_within_0.3_eV_of_the_conduction_band_bottom_percent": {"U 5f": 80, "S 3p": 7, "U 6d": 7, "Cu 3d": 3, "the rest": 3}, "shares_of_the_highest_filled_state_percent": {"U 5f": 86, "S 3p": 13, "the rest": 1}, "shares_of_the_lowest_empty_state_percent": {"U 5f": 86, "U 6d": 4, "S 3p": 3, "Cu 3d": 3, "the rest": 4}, "other_spins_edge_below_the_valence_band_top_eV": 0.8, "other_spins_edge_above_the_conduction_band_bottom_eV": 0.99, "top_and_bottom_have_opposite_spins": false}, "structure": {"cell": {"a": 3.92, "b": 12.781, "c": 10.392}, "sites": [["Na", "4c", 0, 0.2505, 0.25], ["Cu", "4c", 0, 0.5286, 0.25], ["U", "4a", 0, 0, 0], ["S", "4c", 0, 0.9254, 0.25], ["S", "8f", 0, 0.3656, 0.5733]], "relaxed_in": "r²SCAN", "starting_structure": "a calculated one from the Alexandria database"}, "ground_state": {"method": "r²SCAN", "program": "our DFT code", "energy_above_hull_meV_per_atom": 0, "magnetic_order": "ferromagnetic", "kind_of_order_is_decided_in_this_method": false}, "notes_on_the_results": {"notes": ["Part of U 6d lies far down, among the s bands, which pull its lower mark down to −13.1 eV, and can pull its centre too, which comes out at −5.05 eV, so neither is given as a value.", "The remaining notes are on the crystal's structure and ground state.", "The magnetic order is undecided, since the lowest states are too close to rank with confidence."]}, "run_times": {"this_property": ["Our DFT code, r²SCAN single point with density of states (12 atoms, 192 k-points, 1,350-point k-mesh for the density of states, spin-polarised): 1.9 min on 16 vCPUs (Intel Xeon)."]}}